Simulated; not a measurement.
{"material": "amorphous SiO₂/largely crystalline HfO₂ with an oxide layer of 75% Ga and 25% Ba", "family": "dipole layers between amorphous silica and largely crystalline hafnia", "design": {"dopant": "Ga", "codopant": "Ba", "share": 25}, "added_cations_1e14_per_cm2": {"Ba": 1.81, "Ga": 5.44}, "method": "Learned potentials made this structure. NEP89 quenched the two films, and PET-MAD relaxed them, and then, with every mass set to 25 u, melted the middle of the stack at 5000 K, held it at 3200 K for 4.5 ps, cooled it to 1400 K in 9 ps and then to 100 K, and relaxed it. r²SCAN at 500 eV (PAW, Γ point, dipole correction) then relaxed it for up to 12 steps, towards 0.12 eV/Å. Atoms tagged 0 stayed where the potentials put them, and those tagged 2 moved as one body. The undoped stacks' and crystalline oxides' values were calculated beforehand in the DFT code, with the same PAW files. A threshold shift is the vacuum step of a blank, which is the same stack with a layer of HfO₂, less this stack's.", "check_against_measurements": "This method missed its check: for six elements, differences between mean shifts were 0.32 V off, where 0.25 was allowed and predicting no change gives 0.44. That supports a large change's direction, and not its size. The other quantities are unchecked. No measured shift was compared for Ba. No measured shift was compared for Ga.", "limits": "There is no silicon channel, gate metal or fixed charge, and the layer was put at the interface by hand. The potentials have no explicit long-range electrostatics. PET-MAD's energies favour large dipoles more than r²SCAN's do, so it probably exaggerates differences between layers. The slab's free faces can set its gap. The melt's height is fixed by an assumed volume for each oxide, which the added thickness mostly repeats.", "note": "This is one small glass. Its step scatters from glass to glass by 0.6 to 1.2 V, depending on the layer, so only the mean of many is a prediction. A state's shares are as the DFT code divides it among the atoms, and another division would give other shares.", "zero_of_the_shifts": "The blank only adds HfO₂ to HfO₂, which should shift nothing, yet its vacuum step lies 0.26 ± 0.05 V from that of the stack with no layer, for an unknown cause. So the zero of these shifts is unsure by about that much, and those from the blank were mostly more negative than the measured ones.", "threshold_shift_of_all_cells_V": {"mean": -0.39, "standard_error": 0.079, "cells": 128, "mean_from_the_stack_with_no_layer": -0.126}, "r2SCAN": {"vacuum_step_hafnia_less_silica_eV": -0.206, "slab_gap_eV": 3.898, "highest_filled_state_shares": {"O": 0.96, "Si": 0.0, "Hf": 0.04, "Ga": 0.0, "Ba": 0.0}, "lowest_empty_state_shares": {"O": 0.58, "Si": 0.08, "Hf": 0.14, "Ga": 0.17, "Ba": 0.02}, "threshold_shift_V": -1.314, "largest_force_left_eV_per_angstrom": 0.089, "dopants": {"Ba": {"effective_coordination_number": 7.12, "oxygen_bond_angstrom": 2.762, "share_of_its_oxygens_on_Si": 0.71, "share_of_its_oxygens_on_Hf": 0.57}, "Ga": {"effective_coordination_number": 4.31, "oxygen_bond_angstrom": 1.885, "share_of_its_oxygens_on_Si": 0.48, "share_of_its_oxygens_on_Hf": 0.62}}, "Si_O_Si_bridges": 40, "oxygens_on_one_Si": 15, "O_O_bonds": 0}, "structure_from_the_learned_potentials": {"cell_angstrom": [10.5, 10.5, 29.0], "elements": "O Si O Si O O O Si O O Si Si O O Si Si O Si O Si O O O O O O Si O O Si Si O Si O O O O O O O O O Si O Si Si Si Si O O O O O O O O Si Si O O O O Si Si O O Si O O O O Si O O Hf O Hf O O O O O O O Hf Hf O Hf O O O O O O O O O O O Hf O Hf O O O Hf Hf O Hf O Hf O O O O Hf O O O O O Hf Hf Hf O Hf O Hf O O O O O Hf Hf O Hf Hf Hf O Hf O Hf O Ga Ga Ga O Ga Ga O Ba O O Ga O O O Ba O O O O", "tags": "1001101011100111000101100011100111001000000110010111100010001011001111101211211111111112221221112222222121112221222121212221111122212112222111221111111111111111111", "positions_angstrom": [[8.954, 2.022, 11.499], [8.084, 5.656, 6.726], [2.458, 1.23, 7.922], [2.22, 3.467, 11.499], [4.151, 6.3, 10.095], [4.621, 7.228, 5.631], [2.354, 3.288, 9.925], [8.967, 0.831, 7.31], [2.857, 4.928, 11.9], [6.294, 8.05, 10.792], [3.684, 9.384, 17.359], [7.81, 8.662, 6.927], [7.625, 8.585, 8.56], [8.453, 6.729, 10.772], [3.158, 6.452, 11.371], [6.631, 9.212, 9.713], [8.011, 5.58, 8.354], [2.859, 3.557, 5.893], [8.404, 7.239, 6.399], [7.256, 7.102, 11.792], [5.014, 1.647, 7.368], [7.776, 8.103, 12.946], [0.491, 10.312, 15.7], [6.356, 9.006, 6.295], [0.539, 3.223, 8.09], [4.599, 8.04, 8.094], [5.688, 1.166, 11.285], [9.317, 4.368, 10.382], [4.455, 6.366, 14.969], [5.016, 5.669, 6.045], [3.93, 6.607, 8.52], [7.152, 0.028, 10.873], [1.23, 7.393, 9.341], [3.343, 7.738, 17.468], [9.648, 1.973, 6.361], [4.716, 5.544, 7.623], [1.414, 0.738, 10.473], [10.43, 6.488, 9.078], [6.643, 5.344, 5.961], [5.637, 10.237, 8.884], [2.336, 6.854, 8.278], [2.965, 3.714, 7.504], [6.07, 1.26, 8.515], [3.074, 2.358, 12.252], [3.997, 7.679, 14.133], [10.417, 3.417, 6.571], [4.815, 8.59, 6.565], [8.737, 9.033, 13.846], [9.85, 0.458, 8.604], [9.678, 9.97, 10.928], [8.522, 0.05, 13.212], [4.442, 0.179, 11.239], [1.784, 7.127, 10.856], [3.967, 4.629, 5.298], [7.546, 1.38, 7.868], [0.984, 8.976, 9.17], [8.626, 0.446, 11.652], [3.644, 0.997, 6.78], [3.87, 9.921, 6.35], [9.304, 4.615, 6.341], [6.049, 1.84, 12.654], [1.226, 3.705, 5.589], [9.05, 5.79, 9.61], [9.567, 3.518, 11.725], [8.76, 9.914, 6.522], [3.258, 1.998, 5.533], [0.302, 10.322, 9.77], [5.253, 8.689, 14.486], [5.889, 2.073, 9.916], [9.177, 4.173, 13.182], [2.915, 9.955, 18.691], [2.073, 2.758, 8.456], [9.232, 5.892, 18.229], [3.155, 9.119, 21.88], [0.482, 3.699, 14.655], [9.479, 3.307, 18.197], [1.402, 8.005, 22.166], [1.391, 7.706, 20.032], [0.234, 0.83, 17.982], [6.24, 2.192, 17.636], [10.216, 8.484, 13.863], [8.248, 8.052, 20.003], [7.538, 6.394, 15.39], [1.666, 5.204, 14.678], [3.388, 1.141, 19.606], [2.718, 6.04, 16.173], [4.9, 2.61, 19.94], [10.153, 0.092, 23.269], [8.402, 4.19, 23.695], [4.9, 4.189, 23.702], [7.79, 10.452, 18.612], [8.404, 1.384, 23.644], [1.405, 9.444, 23.692], [4.876, 7.87, 19.968], [1.036, 3.303, 16.607], [9.949, 8.566, 17.822], [10.152, 9.12, 21.879], [8.401, 9.442, 23.695], [4.902, 6.632, 23.645], [3.154, 5.339, 23.271], [10.15, 1.342, 21.684], [3.155, 0.089, 23.271], [1.4, 6.634, 23.638], [8.013, 9.186, 15.349], [1.398, 1.385, 23.641], [10.004, 7.381, 19.312], [7.902, 3.137, 16.708], [8.32, 2.368, 20.138], [6.653, 0.09, 23.271], [3.155, 3.87, 21.88], [8.401, 2.754, 22.169], [5.278, 0.029, 19.766], [6.649, 3.871, 21.881], [3.154, 1.343, 21.689], [4.903, 9.44, 23.698], [10.197, 1.975, 19.488], [6.647, 6.593, 21.689], [9.372, 4.432, 15.821], [6.65, 9.121, 21.879], [1.379, 5.921, 17.745], [10.152, 6.592, 21.684], [8.401, 8.005, 22.169], [6.651, 5.339, 23.273], [1.763, 1.355, 16.446], [3.819, 4.382, 16.399], [9.355, 10.201, 16.926], [2.522, 7.889, 14.848], [3.191, 6.929, 19.451], [1.405, 4.192, 23.695], [3.154, 6.593, 21.687], [4.906, 1.383, 23.647], [3.882, 5.173, 19.079], [8.404, 6.631, 23.639], [6.652, 1.45, 19.494], [4.723, 3.745, 18.019], [10.154, 3.868, 21.88], [4.902, 8.003, 22.17], [1.404, 2.754, 22.167], [10.154, 5.34, 23.268], [6.651, 4.614, 17.674], [6.452, 8.878, 19.11], [3.318, 2.09, 17.831], [4.902, 2.752, 22.171], [6.651, 1.345, 21.687], [6.507, 7.954, 15.668], [2.72, 0.545, 11.806], [0.03, 4.669, 17.452], [8.411, 1.339, 16.142], [7.735, 5.029, 14.112], [7.68, 6.048, 17.276], [2.412, 9.91, 13.125], [4.606, 3.996, 13.797], [6.921, 3.602, 14.973], [0.682, 3.435, 12.068], [1.302, 9.272, 14.361], [6.837, 7.638, 17.506], [1.552, 2.367, 20.027], [3.174, 10.343, 16.141], [5.968, 0.692, 15.056], [6.747, 5.782, 12.608], [5.308, 9.49, 17.345], [1.59, 2.058, 14.595], [3.864, 7.282, 12.552]]}, "structure_after_r2SCAN": {"cell_angstrom": [10.5, 10.5, 29.0], "elements": "O Si O Si O O O Si O O Si Si O O Si Si O Si O Si O O O O O O Si O O Si Si O Si O O O O O O O O O Si O Si Si Si Si O O O O O O O O Si Si O O O O Si Si O O Si O O O O Si O O Hf O Hf O O O O O O O Hf Hf O Hf O O O O O O O O O O O Hf O Hf O O O Hf Hf O Hf O Hf O O O O Hf O O O O O Hf Hf Hf O Hf O Hf O O O O O Hf Hf O Hf Hf Hf O Hf O Hf O Ga Ga Ga O Ga Ga O Ba O O Ga O O O Ba O O O O", "tags": "1001101011100111000101100011100111001000000110010111100010001011001111101211211111111112221221112222222121112221222121212221111122212112222111221111111111111111111", "positions_angstrom": [[8.915, 1.987, 11.372], [8.084, 5.656, 6.726], [2.458, 1.23, 7.922], [2.192, 3.408, 11.481], [4.124, 6.258, 10.083], [4.621, 7.228, 5.631], [2.41, 3.238, 9.916], [8.967, 0.831, 7.31], [2.766, 4.893, 11.836], [6.233, 8.002, 10.706], [3.352, 9.47, 17.161], [7.81, 8.662, 6.927], [7.625, 8.585, 8.56], [8.453, 6.747, 10.751], [3.1, 6.405, 11.336], [6.617, 9.206, 9.702], [8.011, 5.58, 8.354], [2.859, 3.557, 5.893], [8.404, 7.239, 6.399], [7.211, 7.1, 11.729], [5.014, 1.647, 7.368], [7.64, 8.172, 12.842], [0.216, 10.294, 15.553], [6.356, 9.006, 6.295], [0.539, 3.223, 8.09], [4.599, 8.04, 8.094], [5.656, 1.163, 11.265], [9.297, 4.351, 10.295], [4.508, 6.69, 15.041], [5.016, 5.669, 6.045], [3.93, 6.607, 8.52], [7.124, -0.004, 10.854], [1.223, 7.398, 9.331], [3.016, 7.849, 17.314], [9.648, 1.973, 6.361], [4.716, 5.544, 7.623], [1.385, 0.741, 10.472], [10.43, 6.488, 9.078], [6.643, 5.344, 5.961], [5.637, 10.237, 8.884], [2.336, 6.854, 8.278], [2.965, 3.714, 7.504], [6.07, 1.26, 8.515], [3.038, 2.33, 12.283], [3.853, 7.841, 14.024], [10.417, 3.417, 6.571], [4.815, 8.59, 6.565], [8.61, 9.034, 13.796], [9.85, 0.458, 8.604], [9.651, 9.929, 10.895], [8.523, 0.069, 13.168], [4.406, 0.183, 11.208], [1.757, 7.133, 10.845], [3.967, 4.629, 5.298], [7.546, 1.38, 7.868], [0.984, 8.976, 9.17], [8.604, 0.418, 11.609], [3.644, 0.997, 6.78], [3.87, 9.921, 6.35], [9.304, 4.615, 6.341], [6.018, 1.87, 12.609], [1.226, 3.705, 5.589], [9.046, 5.803, 9.599], [9.528, 3.472, 11.614], [8.76, 9.914, 6.522], [3.258, 1.998, 5.533], [0.287, 10.312, 9.77], [5.087, 8.896, 14.225], [5.878, 2.076, 9.903], [9.129, 4.139, 13.042], [2.519, 10.134, 18.409], [2.073, 2.758, 8.456], [9.023, 5.987, 18.004], [2.825, 9.219, 21.646], [0.392, 3.731, 14.473], [9.276, 3.434, 17.998], [1.073, 8.105, 21.932], [1.081, 7.789, 19.813], [-0.077, 0.919, 17.785], [6.007, 2.267, 17.427], [10.07, 8.412, 13.787], [7.903, 8.115, 19.79], [7.415, 6.464, 15.256], [1.62, 5.214, 14.504], [3.094, 1.255, 19.383], [2.615, 6.064, 16.029], [4.602, 2.72, 19.702], [9.824, 0.192, 23.035], [8.072, 4.29, 23.461], [4.571, 4.289, 23.468], [7.461, 10.506, 18.426], [8.075, 1.484, 23.41], [1.075, 9.544, 23.459], [4.53, 7.962, 19.751], [0.834, 3.347, 16.426], [9.681, 8.665, 17.73], [9.823, 9.219, 21.646], [8.072, 9.541, 23.461], [4.573, 6.732, 23.411], [2.825, 5.439, 23.037], [9.82, 1.442, 21.45], [2.825, 0.188, 23.038], [1.07, 6.733, 23.404], [7.82, 9.197, 15.243], [1.069, 1.485, 23.407], [9.679, 7.446, 19.178], [7.703, 3.214, 16.578], [8.001, 2.482, 19.882], [6.323, 0.19, 23.037], [2.826, 3.97, 21.646], [8.072, 2.854, 21.935], [4.921, 0.126, 19.556], [6.319, 3.97, 21.647], [2.825, 1.442, 21.455], [4.574, 9.54, 23.464], [9.896, 2.051, 19.284], [6.318, 6.693, 21.455], [9.225, 4.514, 15.57], [6.321, 9.221, 21.645], [1.201, 5.951, 17.49], [9.823, 6.692, 21.451], [8.072, 8.105, 21.935], [6.322, 5.438, 23.039], [1.473, 1.362, 16.311], [3.756, 4.399, 16.056], [9.056, 10.224, 16.752], [2.357, 7.844, 14.705], [2.867, 6.999, 19.242], [1.076, 4.291, 23.461], [2.824, 6.693, 21.453], [4.577, 1.483, 23.413], [3.609, 5.305, 18.665], [8.074, 6.73, 23.405], [6.35, 1.51, 19.293], [4.507, 3.803, 17.766], [9.824, 3.968, 21.646], [4.573, 8.102, 21.936], [1.075, 2.854, 21.933], [9.824, 5.439, 23.034], [6.437, 4.689, 17.515], [6.11, 8.946, 18.892], [3.09, 2.165, 17.573], [4.572, 2.852, 21.938], [6.322, 1.444, 21.453], [6.168, 7.873, 15.427], [2.69, 0.518, 11.807], [-0.174, 4.762, 17.218], [8.16, 1.409, 16.035], [7.808, 5.059, 14.086], [7.424, 6.161, 17.143], [2.313, 9.775, 13.014], [4.702, 4.191, 13.581], [6.833, 3.668, 14.83], [0.636, 3.374, 11.955], [1.134, 9.262, 14.28], [6.497, 7.708, 17.303], [1.24, 2.479, 19.791], [2.868, 10.347, 15.873], [5.708, 0.776, 15.032], [6.754, 5.774, 12.545], [4.968, 9.592, 17.184], [1.306, 1.99, 14.434], [3.836, 7.159, 12.538]]}, "run_times": ["melt and quench of 2 cells with the learned potential PET-MAD, 64 runs (163 atoms): 2,168 to 7,586 s each on 4 vCPUs (AMD EPYC, Intel Xeon).", "r²SCAN relaxation, 128 runs (163 atoms): 116 to 710 s each on 16 vCPUs (AMD EPYC, Intel Xeon).", "HSE06 single point, 4 runs (163 atoms): 454 to 679 s each on 16 vCPUs (AMD EPYC)."]}